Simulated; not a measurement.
{"material": "amorphous In₁₈Ag₁₄Te₆₈", "family": "infrared chalcogenide glasses", "design": {"base": "Te", "second": "In", "second_percent": 18, "third": "Ag", "third_percent": 14, "fourth": null, "fourth_percent": 0}, "nominal_atomic_percent": {"Ag": 14.0, "In": 18.0, "Te": 68.0}, "method": "One cell of this glass, which learned potentials quenched from the melt and DFT then relaxed. One cell's values scatter about the glass's. The melts were cooled under a load, which was chosen to bring six trial glasses near their measured densities. So fast a quench leaves more disorder than a real glass has, and the composition may really crystallise or unmix. VASP then calculated the cells in r²SCAN+rVV10 at one k-point, without spin. A cell counts as relaxed if no force is over 0.15 eV/Å. A learned potential proposes how the ions follow a strain or a field, and directions in which it slides are pinned. That can leave one cell's modulus a fifth too high. The moduli are Voigt's averages, an upper bound. Neighbours are counted within 0.4 Å of the sum of their covalent radii but not across four-membered rings, and their means are over the atoms. The mean bond length averages each kind of bond's median. The formation energy is from the elements' crystals and molecules, whose runs had their own cutoff and k-meshes, with no correction. The electrons' responses are plain r²SCAN's. The spectrum is of independent electrons on a finer mesh, with the empty bands raised by HSE06's shift. Tauc's line is fitted where α is 100,000 to 400,000 per cm. The index is at 1550 nm, from that spectrum alone. The index leaves out the defects' absorption, below the Tauc gap or under 0.25 eV in r²SCAN. A nearly gapless cell's index can be a fifth from the others'.", "check_against_measurements": {"summary": "Against measurements on chalcogenide films and glasses, this method's mean error, and its root-mean-square error in a change, were: density 3% low and 4% (32 cases, and 1 with no value); Young's modulus 14% low and 20% (32 cases); index 7% high and 11% (18 cases); dielectric constant κ 4% high and 24% (8 cases, and 2 with no value); Tauc gap 22% low and 29% (27 cases). Over amorphous materials of all sorts, they were 1% high and 2% for 50 bond lengths, and 1% high and 13% for 53 coordination numbers. Between like materials the Tauc gap did no better than predicting no change. There were too few cases to judge dielectric constant κ. No formation energy or thermal conductivity was compared.", "properties": {"density": {"bar": "met", "least_change_taken_as_resolved": "10%"}, "Young's modulus": {"bar": "missed, with an error in a change of 20%, against a bar of 13% and 44% for predicting no change", "least_change_taken_as_resolved": "22%"}, "refractive index": {"bar": "missed, with an error in a change of 11%, against a bar of 3.5% and 22% for predicting no change", "least_change_taken_as_resolved": "13%"}, "mean bond length": {"bar": "missed, with an error in a change of 2.7% among films, against a bar of 2% and 22% for predicting no change", "least_change_taken_as_resolved": "4%"}, "mean coordination number": {"bar": "missed, with an error in a change of 13% (15% among films), against a bar of 10% and 69% for predicting no change", "least_change_taken_as_resolved": "17%"}}, "failed": {"Tauc gap, between like materials": "an error in a change of 29%, against a bar of 9% and 24% for predicting no change"}}, "atoms_in_the_cell": {"Ag": 14, "In": 18, "Te": 68}, "density_g_per_cm3": 6.29, "youngs_modulus_gpa": 29.296, "mean_coordination": 3.48, "mean_bond_length_angstrom": 2.872, "formation_energy_ev_per_atom": -0.117, "bulk_modulus_gpa": 28.332, "shear_modulus_gpa": 11.033, "failures": [], "structure_from_the_learned_potential": {"cubic_cell_side_angstrom": 14.66, "positions_angstrom": {"Ag": [[4.028, 12.022, 5.579], [13.11, 5.878, 8.042], [3.348, 3.938, 13.42], [12.433, 3.833, 5.798], [4.329, 4.793, 10.735], [12.158, 0.611, 2.877], [12.609, 6.347, 1.404], [9.473, 14.018, 3.059], [5.509, 4.997, 5.367], [8.815, 14.138, 10.312], [4.12, 14.585, 1.062], [4.033, 7.707, 4.282], [10.427, 5.638, 12.26], [7.343, 1.857, 14.322]], "In": [[5.869, 1.752, 4.789], [7.66, 3.377, 9.573], [0.995, 8.732, 2.258], [12.04, 2.511, 0.142], [1.95, 4.823, 6.299], [14.633, 7.685, 11.571], [5.358, 9.974, 9.684], [9.517, 10.542, 1.099], [12.084, 10.801, 10.407], [12.809, 12.146, 4.398], [2.774, 0.977, 5.864], [8.587, 4.207, 2.039], [0.194, 1.272, 12.026], [5.275, 7.248, 14.257], [8.398, 8.069, 7.054], [9.682, 12.03, 7.182], [6.251, 11.851, 13.036], [4.654, 0.277, 11.347]], "Te": [[13.364, 8.505, 9.256], [14.199, 11.793, 11.964], [0.121, 3.402, 14.327], [2.793, 2.388, 11.197], [5.279, 3.961, 8.127], [8.089, 11.557, 3.314], [0.087, 1.121, 4.04], [6.315, 12.714, 10.308], [11.824, 2.826, 9.44], [13.453, 1.357, 6.586], [8.526, 9.972, 9.196], [5.958, 10.485, 6.75], [9.941, 9.394, 11.574], [4.364, 14.24, 3.824], [0.758, 9.501, 6.95], [12.336, 10.922, 1.827], [9.451, 11.955, 13.265], [3.42, 7.269, 6.928], [12.988, 8.52, 3.143], [9.728, 6.032, 3.889], [13.2, 5.349, 12.366], [5.749, 7.159, 8.572], [5.913, 5.086, 1.88], [14.362, 4.273, 9.992], [6.357, 5.11, 12.606], [8.262, 5.916, 10.646], [5.516, 8.747, 2.113], [14.506, 4.736, 2.596], [12.242, 14.29, 0.295], [7.211, 7.034, 4.684], [9.594, 3.991, 6.131], [5.276, 1.179, 7.548], [0.008, 13.948, 9.926], [7.089, 13.018, 6.692], [13.944, 9.377, 13.653], [0.8, 12.958, 3.847], [12.767, 10.161, 6.341], [14.183, 6.009, 5.396], [11.153, 13.185, 9.228], [6.507, 12.842, 1.064], [4.985, 2.748, 0.668], [1.162, 2.526, 7.823], [8.639, 7.909, 0.806], [2.636, 13.137, 9.538], [2.62, 10.123, 10.29], [9.82, 10.007, 5.188], [8.996, 14.344, 0.329], [11.903, 1.328, 11.786], [8.449, 1.971, 3.827], [2.115, 10.085, 4.511], [11.083, 7.57, 14.183], [7.266, 1.426, 11.565], [1.806, 10.295, 0.116], [11.82, 3.459, 2.897], [1.745, 13.11, 6.761], [2.375, 6.285, 2.286], [6.276, 9.15, 12.403], [4.162, 11.12, 1.814], [11.123, 14.174, 5.279], [9.285, 1.688, 8.083], [3.616, 13.268, 13.337], [1.561, 1.322, 1.169], [9.551, 3.653, 14.141], [3.458, 3.431, 4.298], [0.375, 13.969, 14.262], [2.545, 6.55, 13.922], [10.283, 6.098, 7.959], [2.65, 7.19, 10.964]]}}, "structure_relaxed_by_dft": {"cubic_cell_side_angstrom": 14.789, "positions_angstrom": {"Ag": [[4.051, 12.148, 5.732], [13.138, 5.872, 8.125], [3.45, 3.896, 13.517], [12.56, 3.838, 5.933], [4.344, 4.79, 10.863], [12.195, 0.625, 3.032], [12.768, 6.614, 1.381], [9.573, 14.001, 3.219], [5.651, 4.966, 5.442], [8.885, 14.157, 10.483], [4.202, 14.713, 1.209], [4.112, 7.779, 4.377], [10.506, 5.744, 12.392], [7.676, 1.863, 14.501]], "In": [[5.969, 1.72, 4.911], [7.741, 3.422, 9.672], [1.035, 8.936, 2.203], [12.163, 2.678, 0.24], [2.035, 4.859, 6.37], [0.009, 7.761, 11.578], [5.34, 10.184, 9.782], [9.534, 10.571, 1.134], [12.228, 10.808, 10.467], [13.013, 12.264, 4.41], [2.786, 0.955, 5.901], [8.509, 4.212, 2.094], [0.102, 1.384, 12.006], [5.327, 7.341, 14.374], [8.378, 8.116, 7.074], [9.829, 12.025, 7.316], [6.309, 12.008, 13.202], [4.896, 0.476, 11.671]], "Te": [[13.515, 8.517, 9.24], [14.264, 11.938, 12.064], [0.077, 3.581, 14.418], [2.846, 2.357, 11.242], [5.321, 4.012, 8.224], [8.186, 11.512, 3.457], [0.087, 1.174, 4.076], [6.318, 12.943, 10.448], [11.886, 2.772, 9.516], [13.615, 1.359, 6.645], [8.568, 10.043, 9.279], [5.997, 10.644, 6.836], [10.002, 9.496, 11.661], [4.459, 14.32, 3.942], [0.887, 9.535, 6.82], [12.389, 11.096, 1.815], [9.573, 12.049, 13.427], [3.419, 7.372, 7.042], [13.149, 8.745, 3.102], [9.854, 5.941, 3.878], [13.277, 5.453, 12.38], [5.78, 7.243, 8.688], [5.84, 5.042, 1.809], [14.443, 4.204, 10.091], [6.408, 5.185, 12.709], [8.319, 5.979, 10.756], [5.508, 8.803, 2.135], [14.606, 4.891, 2.579], [12.459, 14.578, 0.39], [7.283, 7.006, 4.687], [9.704, 3.98, 6.183], [5.26, 1.204, 7.664], [14.701, 14.045, 10.022], [7.276, 13.101, 6.748], [14.072, 9.447, 13.682], [0.876, 13.137, 3.882], [13.045, 10.459, 6.516], [14.334, 5.943, 5.39], [11.229, 13.262, 9.402], [6.647, 12.966, 1.124], [5.178, 2.62, 0.549], [1.187, 2.534, 7.862], [8.642, 7.927, 0.79], [2.631, 13.276, 9.694], [2.581, 10.421, 10.451], [9.946, 10.032, 5.25], [9.125, 14.363, 0.467], [11.932, 1.432, 11.997], [8.534, 1.897, 3.837], [2.239, 10.285, 4.43], [11.121, 7.754, 14.286], [7.552, 1.495, 11.746], [1.865, 10.331, 14.73], [11.964, 3.493, 3.044], [1.786, 13.195, 6.901], [2.332, 6.448, 2.397], [6.26, 9.304, 12.496], [4.195, 11.189, 1.633], [11.282, 14.238, 5.4], [9.355, 1.695, 8.152], [3.658, 13.562, 13.538], [1.555, 1.504, 1.099], [9.673, 3.812, 14.366], [3.56, 3.448, 4.377], [0.416, 14.268, 14.364], [2.611, 6.506, 14.006], [10.309, 6.123, 7.987], [2.735, 7.212, 11.118]]}}, "run_times": ["melt and quench on the learned potential PET-MAD-S 1.6 (with VASP's single points, to correct its pressure), 6 runs (100 atoms): 2,745 to 2,847 s each on 4 vCPUs (Intel Xeon).", "r²SCAN+rVV10 relaxation in VASP, 6 runs (100 atoms): 591 to 1,296 s each on 16 vCPUs (AMD EPYC, Intel Xeon).", "a step, with no result, 4 runs: 149 to 7,457 s each on 16 vCPUs (AMD EPYC, Intel Xeon).", "r²SCAN+rVV10 elastic constants in VASP, 6 runs (100 atoms): 646 to 1,343 s each on 16 vCPUs (AMD EPYC).", "HSE06 levels in VASP, 4 runs (100 atoms): 225 to 340 s each on 16 vCPUs (AMD EPYC).", "r²SCAN optical spectrum in VASP, 4 runs (100 atoms): 577 to 772 s each on 16 vCPUs (AMD EPYC, Intel Xeon)."]}